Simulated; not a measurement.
{"formula": "La2AuSi2", "space_group": "C2/m", "property": "magnetic ground state among collinear orders", "method": {"name": "r²SCAN", "program": "dft", "known_error": "On metals with no moment on V to Ni or in an f shell in our tests, it told rightly whether a magnet has a net moment or is an antiferromagnet in 4 of 7, gave moments to 7 of 18 that have no magnetic order, and made weak magnets' moments several times too large. Its competing phases and elements may have used any of our builds. Put on one zero, their energies agreed within 0.13 meV per atom in nine of ten, but about one magnetic run in fifty ended in another state."}, "notes": ["The moments are spins alone, and a site's is that within a sphere whose radius is about 0.4 of its atom's shortest bond.", "A label such as La1 counts that element's sites, in the structure's order.", "The values leave out spin–orbit coupling.", "r²SCAN can give a metal moments that are too large, or that the real one lacks, and can choose the wrong order."], "caution": "Some of these results are doubtful; see the notes after them.", "values": {"magnetic_order": "antiferromagnetic", "kind_of_order_is_decided_in_this_method": true, "net_moment_μB_per_formula_unit": 0.0, "site_moments_μB": {"La1": [0.06, -0.06]}, "list_of_orders": [{"order": "the ground state's order (spins opposed in half of the La1–La1 pairs at 3.63 Å and none at 8.19 Å)", "energy_meV_per_magnetic_atom": -12.6}, {"order": "spins opposed in half of the La1–La1 pairs at 3.63 Å and all at 8.19 Å", "energy_meV_per_magnetic_atom": -10.2}, {"order": "spins opposed in none of the La1–La1 pairs at 3.63 Å and all at 8.19 Å", "energy_meV_per_magnetic_atom": -0.2}, {"order": "parallel spins (0.2 μB on La)", "energy_meV_per_magnetic_atom": 0}]}, "structure": {"cell": {"a": 11.387, "b": 4.38, "c": 11.067, "beta": 117.84}, "sites": [["La", "4i", 0.1109, 0, 0.4097], ["La", "4i", 0.2858, 0, 0.8479], ["Au", "4i", 0.4411, 0, 0.1831], ["Si", "4i", 0.0312, 0, 0.9121], ["Si", "4i", 0.3959, 0, 0.3915]], "relaxed_in": "r²SCAN", "starting_structure": "a calculated one from the Alexandria database"}, "ground_state": {"method": "r²SCAN", "program": "dft", "energy_above_hull_meV_per_atom": 29}, "notes_on_the_results": {"notes": ["By their coarse meshes of k-points, the list's energies can be several meV off.", "Spins are opposed in half of the La1–La1 pairs at 3.59 Å and in all at 3.88 Å. The spins form (1 1 −1) layers 1.6 to 2.4 Å apart, two up and two down.", "This is the lowest state found from 13 collinear starts. The list's distances and energies, per magnetic atom, are from rougher runs with fewer k-points, on the structure relaxed from parallel spins. With the two compared states relaxed and with the full k-points, this state lies 12.8 meV per magnetic atom below parallel spins. Most of the moment lies outside the spheres of the atoms that count as magnetic, so these energies aren't couplings between those atoms' spins. The list leaves out the state without moments, which lies at +14.0. The atoms that count as magnetic here are half of the La."]}}